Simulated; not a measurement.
{"film": "amorphous In–Zn oxide (In:Zn = 1:1)", "defect": "two H in an oxygen vacancy", "method": "Plane-wave PAW DFT in VASP 6.6.1, with the potentials In_d, Ga_d_GW, Zn, O and H, at 450 eV, in a periodic amorphous cell of about 72 metal atoms, made self-consistent at the one k-point (¼, ¼, ¼). Each run begins with a rough one in PBEsol, which in a charged cell gives a BRMIX warning, as it starts from neutral atoms. Every run is a single point at a structure that r²SCAN relaxed in our DFT code, in a cell that a learned potential had quenched. A defect's structure is a minimum from a search about one site. It needn't be the lowest there, nor its charge the stable one. The cell has one defect for about 100 O, and a uniform background cancels any charge. Its O are matched to the perfect film's by the least movement, which also names any vacant site, and a distance from the defect is from the nearest of that site and its H. r²SCAN and LAK are meta-GGAs, and HSE06 is a screened hybrid. A shift is a core electron's binding energy, as XPS sees it, less its element's mean in the perfect cell. An initial-state shift has no hole, and is that of the depth of r²SCAN's 1s level, for the metals too. A shift with the hole comes from the cost in total energy of taking an electron from one atom's O 1s, In 3d, Ga 2p or Zn 2p shell and out of the cell, while the valence electrons relax, without spin, and the atoms and the other core electrons are held. That cost less the 1s level's depth is set against its mean over eight O, or two atoms of that metal, drawn at random from the perfect cell, and the difference is added to the initial-state shift. A defect's cell is aligned with the perfect one on the levels of the half of the atoms that lie furthest from the defect. The atoms described are any hydroxyl's O, the nearest metal to any H on metal and, where electrons are trapped, the nearby metal or pair of metals whose spheres gain most s electrons in r²SCAN. Beside an H, those must also match the metals that hold the electrons in our DFT code. If that leaves no O or no metal, the most changed one is added, which is that within 4 Å whose 1s level the defect moves most, up or down. In, Ga and Zn count as bonded to O within 2.65, 2.35 and 2.5 Å, and to H within 2.45, 2.2 and 2.25, and H to O within 1.3.", "film's_making": "The film is modelled by 7 cubic, periodic and stoichiometric cells of 162 atoms, with no surface and no hydrogen of their own. A learned potential cooled each from a melt, at 10 K/ps from 1,900 to 700 K, at no pressure. 5 more of this film's cells were dropped for beginning to crystallise. r²SCAN relaxed the cells to zero pressure, though a cube keeps a shear stress of about 1 GPa, and aged them: it put a vacancy (neutral, and +2) or a proton at each O, or a hydride beside each metal atom, relaxed, undid that and relaxed again, and kept any form that was over 0.04 eV lower with no O–O or metal–metal bond. A wider search can still find lower ones. A sputtered or ALD film isn't made so, and its structure may differ.", "known_errors": "An initial-state shift can have the wrong sign beside a defect: in our first 450 or so defects, r²SCAN's hole added 0.4 to 1.0 eV at a hydroxyl, and took 0.3 to 1.0 eV from a metal with trapped electrons, 0.2 ± 0.1 from a hydride's metal and 0.1 ± 0.2 from an O beside a vacancy. Beside a charged defect that was alone, with no free carriers, the shifts would be roughly 0.2 eV higher for each positive charge and lower for each negative one, which can be 100% of them, and that isn't added. The few drawn atoms leave the zero of the shifts with a hole unsure by about 0.04 eV, or 8% of a shift of 0.5 eV. In five defects' cells, a cutoff of 600 eV or four k-points moved r²SCAN's shifts by at most 0.01 eV, or 2% of their mean size. Between gases, such shifts were within about 5% of those of PySCF with all electrons, though each metal had only two or three gases. No larger cell was tried, and no second code has repeated a film.", "lab_check": "Against hydroxyls' measured O 1s shifts in eight crystalline hydroxides and oxyhydroxides, r²SCAN's were 14% (0.16 eV) off on average, mostly too small, which passes our bar of 25%. LAK's and HSE06's were 12% off. In amorphous InGaZnO₄, ZnGa₂O₄ and ZnAl₂O₄, seven separations of O 1s from a metal's line, less the same in that metal's own oxide, were 92% (0.23 eV) off in r²SCAN, which misses that bar, though the sources themselves scatter by 0.1 to 0.3 eV. The shifts of metal–metal bonds in GaSe and InSe had the right sign and were 33% too small, but are too few for a test. No shift at a vacancy or a hydride was checked.", "series": "XPS shifts: pairs of H in oxygen vacancies in amorphous In–Zn oxide (In:Zn = 1:1)", "cell": {"name": "cell 7, site 131", "atoms_with_no_defect": "In36 Zn36 O90", "side_Å": 12.81, "film's_density_g/cm³": 6.32}, "charge": "+2", "hydrogen_is": "one H on metal and a hydroxyl", "metals_about_the_vacant_site_in_the_perfect_film": "In3Zn", "atoms_within_4_Å_of_the_defect_or_described_below,_by_their_numbers_in_this_cell,_xyz_in_Å": "the vacant site: 0.21 0.00 -0.29; H 161: 0.00 0.00 0.00; H 162: -2.17 1.35 -2.43; O 145: -2.10 0.94 -1.52; O 125: -2.46 1.56 -4.00; Zn 40: -0.94 1.36 0.06; In 5: 1.16 -0.15 1.66; In 28: -1.01 -0.86 -2.05; O 109: 2.70 0.20 0.10; Zn 63: -3.40 -0.22 -4.09; In 29: -0.24 1.66 -4.32; In 35: -4.21 2.91 -3.43; O 100: 0.65 0.10 -3.02; In 24: 2.39 0.61 -1.92; Zn 48: -1.12 3.85 -1.55; O 126: 1.43 -2.22 1.09; O 121: -2.49 0.89 1.10; In 25: -0.38 -2.89 0.26; O 72: -0.18 3.46 -3.19; O 114: 0.21 -2.65 -1.81; O 151: -2.99 4.31 -2.28; O 157: -0.16 0.77 3.02; O 113: -2.23 -2.11 -0.63; O 139: -5.24 1.86 -1.81; O 75: -2.07 -1.58 -3.65; In 30: -4.14 1.85 0.02; O 153: -0.38 3.17 0.17; O 117: -1.44 -2.10 1.97; Zn 57: 3.04 -1.72 -0.04; O 134: 2.06 2.61 -1.60; O 86: 2.05 2.19 1.80; In 10: -3.17 -1.18 1.13; O 135: 2.95 -1.59 -2.00; Zn 68: -5.37 -0.22 -1.80; Zn 61: -3.00 1.45 -6.06; In 3: 1.77 3.42 0.21; O 142: -5.23 -0.59 -3.65; O 88: -0.35 -0.07 -5.57; O 81: -3.16 3.74 0.50; O 147: -4.70 2.10 -5.34; O 123: -4.79 -0.22 0.05", "atoms": [{"line": "O 1s of atom 145", "is": "a hydroxyl's O", "neighbours_(and_how_many_O_each_metal_has)": "Zn at 2.01 Å (3 O), In at 2.17 Å (5 O); H at 1.001 Å", "from_the_defect_Å": 1.0, "in_the_perfect_film": "Zn at 2.00 Å (4 O), Zn at 2.04 Å (4 O), In at 2.24 Å (6 O), In at 2.45 Å (6 O)", "moved_from_there_Å": 0.29, "initial-state_shift_in_r²SCAN_eV": 0.92, "of_which_the_change_from_the_perfect_film_eV": 1.24, "shift_with_the_hole_eV": {"r²SCAN": 1.39, "LAK": 1.55, "HSE06": 1.42}}, {"line": "Zn 2p of atom 40", "is": "the nearest metal to an H on metal", "neighbours": "O at 1.90, 1.92 and 2.01 Å; H at 1.66 Å; nearest metal Zn at 2.98 Å", "from_the_defect_Å": 1.66, "in_the_perfect_film": "O at 1.93, 1.93, 1.95 and 2.00 Å; nearest metal Zn at 2.86 Å", "moved_from_there_Å": 0.25, "initial-state_shift_in_r²SCAN_eV": 1.25, "of_which_the_change_from_the_perfect_film_eV": 1.05, "shift_with_the_hole_eV": {"r²SCAN": 0.92, "LAK": 0.92, "HSE06": 0.95}}], "other_atoms_within_4_Å": {"columns": "the atom (and its neighbours), its distance from the defect in Å, its initial-state shift in r²SCAN, and the change in that from the perfect film, in eV", "rows": ["O 125 (In2Zn2) 1.60 0.18 0.29", "In 5 (5 O and 1 H, was 6 O) 2.03 0.53 0.42", "In 28 (5 O and 1 H, was 6 O) 2.31 0.48 0.50", "O 109 (In3Zn) 2.54 0.12 0.33", "Zn 63 (4 O) 2.59 0.12 0.15", "In 29 (6 O) 2.72 -0.19 0.06", "In 35 (5 O) 2.76 0.36 -0.08", "O 100 (In4) 2.76 0.54 0.17", "In 24 (5 O, was 6 O) 2.80 0.23 0.11", "Zn 48 (4 O) 2.85 0.05 -0.02", "O 126 (In2Zn2) 2.86 0.40 0.20", "O 121 (In3Zn) 2.87 0.46 0.21", "In 25 (5 O) 2.93 -0.01 0.12", "O 72 (In2Zn2) 3.00 -0.13 0.00", "O 114 (In2Zn2) 3.06 0.33 0.25", "O 151 (In2Zn2) 3.07 0.28 -0.01", "O 157 (In3Zn) 3.12 0.45 0.12", "O 113 (In4) 3.13 0.49 0.24", "O 139 (In3Zn) 3.17 0.54 0.11", "O 75 (In2Zn2) 3.18 -0.22 0.17", "In 30 (5 O, was 6 O) 3.18 0.36 0.14", "O 153 (InZn3) 3.20 0.85 0.11", "O 117 (In3) 3.22 -0.11 0.13", "Zn 57 (4 O) 3.33 0.26 0.05", "O 134 (In3) 3.46 -0.10 0.02", "O 86 (In3Zn) 3.50 0.19 -0.02", "In 10 (6 O) 3.56 0.19 0.06", "O 135 (In2Zn2) 3.61 0.37 0.04", "Zn 68 (4 O) 3.62 0.38 0.07", "Zn 61 (4 O) 3.72 0.19 0.33", "In 3 (4 O) 3.79 -0.01 -0.01", "O 142 (InZn2) 3.82 0.12 0.15", "O 88 (In4) 3.90 -0.02 0.09", "O 81 (InZn3) 3.91 0.15 0.05", "O 147 (InZn3) 3.92 -0.20 0.10", "O 123 (In3Zn) 3.93 0.06 0.10"]}, "initial-state_shifts_in_r²SCAN_of_the_cell's_88_O_other_than_a_hydroxyl's": {"mean_change_from_the_perfect_film_of_the_22_within_4_Å_eV": 0.13, "greatest_eV": {"here": 0.85, "at_the_same_sites_in_the_perfect_film": 0.75}, "number_over_+0.8_eV": {"here": 1, "at_the_same_sites_in_the_perfect_film": 0}}, "rough_addition_to_the_shifts_beside_the_defect_if_it_were_alone,_with_no_background_or_free_carriers,_as_a_point_charge_in_the_film's_calculated_static_permittivity_eV": 0.36, "mean_seconds_for_one_hole_on_16_vCPUs,_with_the_last_two_starting_from_r²SCAN's_orbitals": {"the start in PBEsol": 170, "r²SCAN": 324, "LAK": 368, "HSE06": 1602}, "run_times": ["r²SCAN ground state, with core levels and field gradients, in VASP, 2 runs (162 to 163 atoms): 637 to 746 s each on 16 vCPUs (AMD EPYC).", "single points with a core hole in r²SCAN, then LAK, then HSE06, in VASP, 2 runs (163 atoms): 2,363 to 2,567 s each on 16 vCPUs (Intel Xeon).", "LAK ground state, with core levels and field gradients, in VASP (163 atoms): 589 s on 16 vCPUs (AMD EPYC).", "HSE06 ground state, with core levels and field gradients, in VASP (163 atoms): 2,543 s on 16 vCPUs (AMD EPYC)."]}